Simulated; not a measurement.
{"formula": "CaBi2Ta2O9", "space_group": "Cmc2_1", "property": "Seebeck coefficient against doping and temperature", "of": {"carriers": "holes"}, "method": {"name": "Boltzmann equation at a constant relaxation time, on r²SCAN's bands with spin–orbit coupling", "program": "The DFT code and BoltzTraP2 26.3.1", "known_error": "In our only tests with gaps over 1 eV in r²SCAN, on three oxides and TiCoSb, whose gaps reach 2.2 eV, it fell short of all 14 measured coefficients, typically by a third. Our checks add no k-points between the lines that a note describes, so a value can occasionally be off by several times what they show, above all where many bands cross near an edge, as in a supercell."}, "notes": ["Each mass is that of one parabolic band with as many holes and the same conductivity or Seebeck coefficient.", "The values without an axis are for grains of all orientations side by side.", "While one sign of carrier conducts, the coefficient depends on how the relaxation time changes with energy, and not on its length. The second set of values has scattering in proportion to the density of states, which in doped crystals missed measurements by more, nearly always falling short, and sometimes had the wrong sign.", "Doping only moves the Fermi level in the static crystal's bands, which is crude at 10²¹ per cm³. Phonon drag and polarons are left out, and whether the crystal can be so doped or so heated isn't calculated.", "The remaining notes are on the crystal's structure and ground state.", "With spin–orbit coupling a gap in r²SCAN is usually too narrow, so it needn't be nearer the real one than the gap without."], "caution": "Some of these results are doubtful; see the notes after them.", "structure": {"cell": {"a": 25.101, "b": 5.435, "c": 5.491}, "sites": [["Ca", "4a", 0, 0.2447, 0], ["Bi", "8b", 0.1989, 0.2213, 0.0418], ["Ta", "8b", 0.0815, 0.2525, 0.4659], ["O", "4a", 0, 0.3274, 0.4297], ["O", "8b", 0.0615, 0.0371, 0.7342], ["O", "8b", 0.0858, 0.4483, 0.1515], ["O", "8b", 0.1543, 0.1722, 0.4522], ["O", "8b", 0.251, 0.484, 0.2635]], "relaxed_in": "r²SCAN", "starting_structure": "a measured one from the Crystallography Open Database"}, "values": {"net_doping_per_cm3": [1e+18, 1e+19, 1e+20, 1e+21], "seebeck_coefficient_microvolt_per_K": {"300 K": [747, 549, 352, 163], "600 K": [813, 614, 416, 219], "900 K": [841, 642, 444, 245]}, "seebeck_coefficient_with_scattering_by_density_of_states_microvolt_per_K": {"300 K": [707, 509, 314, 145], "600 K": [810, 612, 414, 224], "900 K": [842, 644, 446, 248]}, "seebeck_coefficient_by_axis_microvolt_per_K": {"a": {"300 K": [724, 525, 326, 119], "600 K": [763, 564, 365, 163], "900 K": [806, 608, 410, 214]}, "b": {"300 K": [754, 556, 359, 172], "600 K": [824, 626, 428, 231], "900 K": [850, 652, 453, 254]}, "c": {"300 K": [753, 555, 358, 175], "600 K": [819, 621, 422, 225], "900 K": [841, 642, 444, 244]}}, "conductivity_over_relaxation_time_1e18_per_ohm_m_s": {"300 K": [0.0055, 0.055, 0.54, 4.8], "600 K": [0.0042, 0.042, 0.42, 4.0], "900 K": [0.0036, 0.036, 0.36, 3.5]}, "conductivity_over_relaxation_time_by_axis_1e18_per_ohm_m_s": {"a": {"300 K": [0.0033, 0.033, 0.33, 2.7], "600 K": [0.0018, 0.018, 0.18, 1.5], "900 K": [0.0013, 0.013, 0.13, 1.1]}, "b": {"300 K": [0.006, 0.06, 0.6, 5.4], "600 K": [0.005, 0.05, 0.5, 4.8], "900 K": [0.0045, 0.045, 0.45, 4.4]}, "c": {"300 K": [0.0072, 0.072, 0.71, 6.4], "600 K": [0.0059, 0.059, 0.58, 5.6], "900 K": [0.0051, 0.051, 0.51, 5.0]}}, "fermi_level_below_the_valence_band_top_eV": {"300 K": [-0.17, -0.11, -0.05, 0.02], "600 K": [-0.39, -0.27, -0.15, -0.02], "900 K": [-0.62, -0.44, -0.26, -0.07]}, "conductivity_mass_in_electron_masses": {"300 K": [5.1, 5.1, 5.2, 5.8], "600 K": [6.7, 6.7, 6.7, 7.1], "900 K": [7.8, 7.8, 7.8, 8.1]}, "seebeck_mass_in_electron_masses": {"300 K": [7.1, 7.1, 7.1, 6.9], "600 K": [5.9, 5.9, 5.9, 5.7], "900 K": [4.9, 4.9, 4.9, 4.7]}, "highest_power_factor_over_relaxation_time_1e10_W_per_m_K2_s": {"300 K": 13, "600 K": 19, "900 K": 21}, "doping_at_that_power_factor_per_cm3": {"300 K": 9e+20, "600 K": 1e+21, "900 K": 1e+21}, "seebeck_coefficient_at_that_power_factor_microvolt_per_K": {"300 K": 175, "600 K": 219, "900 K": 245}, "gap_of_these_bands_eV": 3.3}, "ground_state": {"method": "r²SCAN", "program": "dft", "energy_above_hull_meV_per_atom": 0, "magnetic_order": "none"}, "notes_on_the_results": {"notes": ["The holes are so heavy that they may hop rather than move in bands, which the calculation assumes.", "The bands have a gap of 3.30 eV, against a gap of 3.45 eV without spin–orbit coupling.", "The sums count the calculated bands' states within 1.2 eV of the band edges, with BoltzTraP2's limit on the Fermi function's argument (fd._FD_XMAX) set to 60. For the second set, our script finds the mean squared velocity at each energy in bins of 0.005 meV, on up to eight randomly shifted k-meshes.", "BoltzTraP2 interpolated the bands from 525 k-points that symmetry leaves distinct, and misses further points near the edges by about 1 meV. The crystal's lattice planes lie up to 12.6 Å apart, so each k-point near a band edge was put on a line of 16 across the zone, at right angles to those planes. As a check, the sums were repeated with lines of half as many, and with a Fourier series that is smoother from one line to the next, each time with other random shifts. That changes the given tables of Seebeck coefficients and conductivities by 2% or less, with a coefficient's size taken as at least 86 μV/K and at most 500.", "The highest power factor is sought among the dopings of 10¹⁷ to 10²¹ per cm³ that give the coefficient the carriers' own sign, and leave the Fermi level within 0.5 eV of the gap. At 600 and 900 K it is still rising at one of those limits.", "The remaining notes are on the crystal's structure and ground state.", "Learned potentials relaxed some other structures of this formula and put them higher, and DFT didn't calculate them, so one may still be lower.", "Without spin–orbit coupling, a wide gap in r²SCAN of an oxide of Bi is typically within about 10% of the measured edge of absorption."]}, "run_times": {"this_property": ["r²SCAN+SOC single point with band energies, 3 runs (28 atoms, 36 k-points): from 2.0 min (bands at 27 k-points) to 2.8 min (bands at 110 k-points) on 16 vCPUs (Intel Xeon), summing to 6.8 min.", "r²SCAN+SOC single point with band energies, 3 runs (28 atoms, 36 k-points, bands at 131 k-points): 6.8 to 19 min each on 16 vCPUs (Intel Xeon), summing to 33 min.", "BoltzTraP2, band interpolation and Boltzmann transport, 3 runs (28 atoms, 48 bands): from 66 s (288 irreducible k-points) to 87 s (525 irreducible k-points) on 4 vCPUs (AMD EPYC), summing to 3.7 min.", "Together these used 11 vCPU-hours."]}}